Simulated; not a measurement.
{"formula": "NbVMo2", "space_group": "Fm-3m", "property": "optical response and colour of a metal", "method": {"name": "r²SCAN", "program": "dft", "known_error": "In our tests on 21 metals, its reflectance near 633 nm missed the measured one by 4 percentage points in the median, but by 19 to 28 in copper, TiN and AuAl₂, and in an earlier test by 38 in VN."}, "notes": ["The spectrum is that of independent particles, without local fields or spin–orbit coupling. The free electrons' damping isn't calculated, but taken as 0.1 eV. The transitions between bands are smeared by 0.1 eV, and their lifetimes, which would smooth peaks and dips, are left out.", "A reflectance is a flat surface's at normal incidence, and the colour is that of its mirror reflection in daylight. They and ε are means over polarisations. The film is free-standing and has that mean ε, and the sunlight is AM1.5G. The sphere is far smaller than the wavelength, and a value for a range is a mean over photon energy.", "The lowest plasmon is taken as the first energy at which ε₁ rises through zero with an ε₂ under 2, or under 5 if that zero is sharp. The strongest peak of energy loss can lie far higher. Over 8 eV ε₁ often grazes zero, so the plasmon can be many eV wide, and another zero could have counted. Its energy hasn't been tested against measurement."], "values": {"unscreened_plasma_energy_of_free_electrons_eV": 7.74, "lowest_plasmon_eV": 11.14, "interband_onset_eV": null, "reflectance_percent": {"450 nm": 59, "550 nm": 61, "633 nm": 59, "650 nm": 59}, "permittivity_at_633_nm": {"ε1": -0.19, "ε2": 28}, "interband_ε2": {"0.5 eV": 79, "0.75 eV": 44, "1 eV": 31, "1.25 eV": 27, "1.5 eV": 30, "2 eV": 28, "3 eV": 20, "5 eV": 16}, "plasmonic_quality_−ε1/ε2_at_633_nm": 0.01, "colour_CIELAB": {"L*": 82, "a*": -2, "b*": 1, "C*": 3}, "sunlight_absorbed_by_an_opaque_piece_percent": 32, "daylight_through_a_10_nm_film_percent": 14, "absorption_of_a_small_sphere_in_water_um2_per_um3": {"400 to 700 nm": 11, "700 to 1350 nm": 3.9}, "mean_interband_ε2_from_800_to_2500_nm": 38}, "structure": {"cell": {"a": 6.283}, "sites": [["Nb", "4a", 0, 0, 0], ["V", "4b", 0.5, 0.5, 0.5], ["Mo", "8c", 0.25, 0.25, 0.25]], "relaxed_in": "r²SCAN", "starting_structure": "a calculated one from the Alexandria database"}, "ground_state": {"method": "r²SCAN", "program": "dft", "energy_above_hull_meV_per_atom": 36, "magnetic_order": "none"}, "notes_on_the_results": {"notes": ["The mean ε₁ first rises through zero at 3.39 eV, but with an ε₂ of 17 that is too damped to count as a plasmon. The lowest zero that is sharp, or has little loss, is the plasmon at 11.14 eV.", "Up to 8 eV, the mean ε₂ of the transitions between bands has a local peak of 27 at 4.3 eV. It is already over 1 at 0.3 eV, the lowest energy that is looked at, so no onset is given. A clear window, in which it stays under 1 just above the plasmon, is looked for only where the plasmon lies under 5 eV.", "Between 0.5 and 5 eV, a small sphere of it in water absorbs with its most prominent peak at 3.40 eV, where its cross-section for each volume is 20 μm² per μm³ and ε is 0.20 + 17i. The sphere's plasmon needs ε₁ near −3.5 and a small ε₂.", "The remaining notes are on the crystal's structure and ground state.", "Another structure of this formula, one from Alexandria in space group Pmma, lies 8 meV per atom below the crystal."]}, "run_times": {"this_property": ["r²SCAN single point with independent-particle optics (4 atoms, 1,024 k-points, 68 bands, k·p interpolation between the k-points): 34 s on 4 vCPUs (Intel Xeon)."]}}